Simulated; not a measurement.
{"formula": "VMoPd3", "space_group": "C2/m", "property": "relaxed structure and formation energy", "method": {"name": "r²SCAN", "program": "dft", "known_error": "On magnetic metals in our tests, it missed measured formation enthalpies by 0.08 eV per atom and volumes by 2% on average. Its competing phases and elements may have used any of our builds. Put on one zero, their energies agreed within 0.13 meV per atom in nine of ten, but about one magnetic run in fifty ended in another state."}, "notes": ["A learned potential took the relaxation's first steps, and DFT finished it. No distortion of lower symmetry was looked for, except any that an order of spins or orbitals brings, so the crystal may be unstable against one.", "The hull is built from a list of measured and predicted phases of these elements, in the same method. Most of those were relaxed by a learned potential and then loosely by DFT, which in a few left the potential's cell as it was.", "In our tests the cohesive energies of 22 transition metals missed by 0.4 eV per atom on average, and a compound carries its elements' errors in proportion.", "The states at the Fermi level are averaged over about 0.1 eV.", "A label such as Pd1 counts that element's sites, in the structure's order.", "The formation energy is relative to bcc V, bcc Mo and fcc Pd (ferromagnetic in r²SCAN, unlike the real metal; the moments lower that metal by about 10 meV per Pd atom).", "Our list of phases has no other structure of this formula, so none was compared.", "r²SCAN can give a metal moments that are too large, or that the real one lacks, and can choose the wrong order."], "structure": {"cell": {"a": 14.177, "b": 3.835, "c": 5.563, "beta": 102.27}, "sites": [["V", "4i", 0.1019, 0, 0.0475], ["Mo", "4i", 0.2976, 0, 0.6324], ["Pd", "4i", 0.1022, 0, 0.5519], ["Pd", "4i", 0.2994, 0, 0.1431], ["Pd", "4i", 0.4969, 0, 0.7584]], "relaxed_in": "r²SCAN", "before_relaxation": {"source": "a calculated one from the Alexandria database", "space_group": "C2/m", "cell": {"a": 14.262, "b": 3.849, "c": 5.592, "beta": 102.35}, "sites": [["V", "4i", 0.1023, 0, 0.0499], ["Mo", "4i", 0.2991, 0, 0.6361], ["Pd", "4i", 0.1026, 0, 0.5504], ["Pd", "4i", 0.2994, 0, 0.1432], ["Pd", "4i", 0.4978, 0, 0.7607]]}}, "values": {"formation_energy_eV_per_atom": -0.123, "energy_above_hull_meV_per_atom": 100, "cohesive_energy_eV_per_atom": 4.64, "band_gap_eV": 0.0, "states_at_fermi_level_per_eV_per_atom": 0.81, "unenhanced_sommerfeld_coefficient_mJ_per_K2_per_mol_of_atoms": 1.91, "density_g_per_cm3": 10.48, "volume_Å3_per_atom": 14.78, "magnetic_order": "antiferromagnetic", "kind_of_order_is_decided_in_this_method": true, "net_moment_μB_per_formula_unit": 0.0, "dimensions_of_bonding": 3, "is_polar": false, "nearest_neighbours_Å": {"Mo–Mo": 2.61, "Pd–Pd": 2.67, "Mo–Pd": 2.71, "V–Pd": 2.72}, "neighbours": {"V": "9 Pd at 2.72 to 2.81 Å, 2 Mo at 2.79 Å and 1 V at 2.82 Å [cuboctahedron]", "Mo": "2 Mo at 2.61 Å, 8 Pd at 2.71 to 2.84 Å and 2 V at 2.79 Å [cuboctahedron]", "Pd1": "3 Mo at 2.71 Å, 7 Pd at 2.74 to 2.83 Å and 2 V at 2.76 and 2.81 Å [cuboctahedron]", "Pd2": "5 Pd (2 at 2.69, 2 at 2.74 and 1 at 2.82 Å), 3 V (2 at 2.72 and 1 at 2.74 Å) and 4 Mo (1 at 2.73, 2 at 2.80 and 1 at 2.84 Å) [cuboctahedron]", "Pd3": "7 Pd at 2.67 to 2.89 Å, 4 V at 2.73 Å and 1 Mo at 2.76 Å [cuboctahedron]"}, "lowest_mixture_of_other_formulas": [{"formula": "VPd3", "space_group": "I4/mmm", "share_of_atoms": 0.8, "formation_energy_eV_per_atom": -0.278, "structure_is_from": "the Materials Project"}, {"formula": "Mo", "share_of_atoms": 0.2}], "energy_above_that_mixture_meV_per_atom": 100}, "run_times": {"relaxation_and_ground_state": ["The learned potential PET-OMat, first guess at the structure, which DFT may not use (10 atoms): 12 s on 4 vCPUs (AMD EPYC).", "r²SCAN single point, 2 runs (10 atoms): 18 s (72 k-points, spin-polarised) and 32 s (336 k-points, light settings) on 4 vCPUs (Intel Xeon).", "r²SCAN single point, 17 runs (spin-polarised): from 12 s (10 atoms, 360 k-points, light settings) to 68 s (20 atoms, 192 k-points, light settings) on 16 vCPUs, summing to 8.1 min.", "r²SCAN relaxation, 2 runs (spin-polarised): 24 s (10 atoms, 280 k-points, 5 steps) and 49 s (20 atoms, 140 k-points, 7 steps) on 16 vCPUs (AMD EPYC).", "r²SCAN single point with band energies, 2 runs (20 atoms, 315 k-points, spin-polarised): 1.8 min (bands at 213 k-points) and 3.8 min (bands at 214 k-points) on 16 vCPUs.", "Together these used 4.1 vCPU-hours."]}}